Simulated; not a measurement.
{"formula": "Zr2FeIr3Si4", "space_group": "P-4m2", "property": "plasma frequency and Fermi velocity", "method": {"name": "r²SCAN", "program": "The DFT code and BoltzTraP2 26.3.1", "known_error": "In our tests on 28 metals, its plasma frequencies missed the measured ones by 13% in the median and were mostly too high, most of all in the magnets Fe and FeSn, at 1.7 and 2.6 times the measured."}, "notes": ["BoltzTraP2 interpolated the bands from 810 irreducible k-points. The sums over the Fermi surface are at 300 K, without spin–orbit coupling, averaged over magnetic domains. The plasma frequency is Drude's, unscreened. All electrons are taken to have one mean free path λ, which isn't calculated. Correlations that make electrons heavier are left out.", "These are the figures of the magnetic order that is given, and can change much with that order.", "The remaining notes are on the crystal's structure and ground state.", "r²SCAN puts the magnetic metals Cr, Fe and Co too low in energy beside many of their compounds, so one that has been made can seem unstable, most of all where that element is among its competing phases.", "r²SCAN can give a metal moments that are too large, or that the real one lacks, and can choose the wrong order."], "caution": "The crystal's structure or ground state is in some doubt; see the notes after the results.", "structure": {"cell": {"a": 3.938, "c": 9.944}, "sites": [["Zr", "2g", 0, 0.5, 0.2369], ["Fe", "1a", 0, 0, 0], ["Ir", "1b", 0.5, 0.5, 0], ["Ir", "2g", 0, 0.5, 0.6337], ["Si", "1c", 0.5, 0.5, 0.5], ["Si", "1d", 0, 0, 0.5], ["Si", "2g", 0, 0.5, 0.8677]], "relaxed_in": "r²SCAN", "starting_structure": "a calculated one from the Alexandria database"}, "values": {"plasma_frequency_eV": 2.72, "rms_fermi_velocity_1e5_m_per_s": 3.28, "resistivity_times_mean_free_path_1e-16_ohm_m2": 23.9, "lowest_plasma_frequency_eV": 1.83, "highest_plasma_frequency_eV": 3.07, "resistivity_times_mean_free_path_along_best_axis_1e-16_ohm_m2": 19.2, "resistivity_times_mean_free_path_along_worst_axis_1e-16_ohm_m2": 47.6}, "ground_state": {"method": "r²SCAN", "program": "dft", "energy_above_hull_meV_per_atom": 76, "magnetic_order": "antiferromagnetic"}, "notes_on_the_results": {"notes": ["The plasma frequency is 3.07 eV in the ab plane and 1.83 along c, with a root mean square of 2.72. On their own k-mesh, these sums have 0.41 states per eV and atom at the Fermi level.", "The resistivity times λ is 19.2 × 10⁻¹⁶ Ω m² in the ab plane and 47.6 along c, with a harmonic mean of 23.9.", "The remaining notes are on the crystal's structure and ground state.", "In its magnetic order, a distortion shifts atoms by up to 0.01 Å, which is averaged out in the structure that is given."]}, "run_times": {"this_property": ["r²SCAN single point with band energies, 8 runs (20 atoms, 280 k-points, spin-polarised): from 80 s (bands at 405 k-points) to 5.7 min (bands at 320 k-points) on 16 vCPUs, summing to 27 min.", "BoltzTraP2, band interpolation and Boltzmann transport, 4 runs (20 atoms, 26 bands): from 4 s (54 irreducible k-points) to 8 s (810 irreducible k-points) on 4 vCPUs (Intel Xeon), summing to 21 s.", "Together these used 7.2 vCPU-hours."]}}